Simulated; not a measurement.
{"series": "surface segregation, as the dopant changes (its sublattice: cation sites; crystal: GaP; face: (001)-2×4 with mixed dimers; cover: none)", "what_changes": "the dopant", "about": "These values are gathered from the members' own records, and the series may have further members that aren't given here. A pair of members is compared in the methods that have both. The methods disagree on it if two put it in opposite orders, each by more than any stated margin, and it's otherwise too close to tell if one is within that margin. Signs are counted likewise. A percentage is null where the mean size is within the margin. Agreement between methods doesn't show that they're right.", "quantities": [{"quantity": "the segregation energy from a deep layer to the lowest site in the outermost layer of the atoms that it replaces, with any cover left in place, in eV", "methods_and_checks": ["Plane-wave PAW DFT on slabs in the DFT code, with no zero-point terms. The structures were relaxed with r²SCAN+rVV10, and any other method is a single point on those. This sort of step missed our check against measurements. Against 6 measured segregation enthalpies on Si(001) and Ge(001), r²SCAN+rVV10 was off by 0.29 eV on average (53% of their mean size), and too low in 4. On the same structures the error was 0.30 eV (53%) in HSE06-D3(BJ), 0.26 eV (47%) in rev-vdW-DF2, 0.28 eV (51%) in RPBE. Of 9 differences over 0.3 eV between those cases, r²SCAN+rVV10 had the right sign in 8, and was off by 0.39 eV (72%) on average. The references are all one laboratory's, from growth that may not have reached equilibrium, and no compound was checked. RPBE has no dispersion term, so can put a state that dispersion binds, as it does a large adsorbed molecule, far too high. The methods' agreement is therefore also counted without it. "], "members": [{"member": "Al", "r²SCAN+rVV10": 0.53, "HSE06-D3(BJ)": 0.54, "rev-vdW-DF2": 0.57, "RPBE": 0.59, "ωB97M-V": 0.53}, {"member": "Si", "note": "Its own record lists a doubt. Its deep reference's carrier lies at the surface, so the value depends on that depth.", "r²SCAN+rVV10": -0.38, "HSE06-D3(BJ)": -0.44, "rev-vdW-DF2": -0.1, "RPBE": -0.14}, {"member": "Zn", "note": "Its own record lists a doubt. The program warned of one of its states in HSE06-D3(BJ).", "r²SCAN+rVV10": 0.15, "HSE06-D3(BJ)": -0.03, "rev-vdW-DF2": 0.14, "RPBE": 0.1}], "agreement": {"margin": 0.03, "all methods but RPBE": {"on_each_member's_sign": {"agree": 2, "disagree": 0, "too_close_to_tell": 1}, "on_each_pair's_order": {"agree": 3, "disagree": 0}}, "all methods": {"on_each_member's_sign": {"agree": 2, "disagree": 0, "too_close_to_tell": 1}, "on_each_pair's_order": {"agree": 3, "disagree": 0}}, "HSE06-D3(BJ) against r²SCAN+rVV10": {"on_each_member's_sign": {"agree": 2, "disagree": 0, "too_close_to_tell": 1}, "on_each_pair's_order": {"agree": 3, "disagree": 0}, "mean_difference": -0.0767, "mean_absolute_difference_as_percent_of_the_mean_size": 23.6, "mean_absolute_difference_in_changes_between_members_as_percent_of_their_mean_size": 20.9}, "rev-vdW-DF2 against r²SCAN+rVV10": {"on_each_member's_sign": {"agree": 3, "disagree": 0}, "on_each_pair's_order": {"agree": 3, "disagree": 0}, "mean_difference": 0.103, "mean_absolute_difference_as_percent_of_the_mean_size": 31.1, "mean_absolute_difference_in_changes_between_members_as_percent_of_their_mean_size": 31.9}, "RPBE against r²SCAN+rVV10": {"on_each_member's_sign": {"agree": 3, "disagree": 0}, "on_each_pair's_order": {"agree": 3, "disagree": 0}, "mean_difference": 0.0833, "mean_absolute_difference_as_percent_of_the_mean_size": 33.0, "mean_absolute_difference_in_changes_between_members_as_percent_of_their_mean_size": 31.9}}}, {"quantity": "the segregation energy from a deep layer to the lowest site in the second outermost layer of the atoms that it replaces, with any cover left in place, in eV", "methods_and_checks": ["Plane-wave PAW DFT on slabs in the DFT code, with no zero-point terms. The structures were relaxed with r²SCAN+rVV10, and any other method is a single point on those. This sort of step missed our check against measurements. Against 6 measured segregation enthalpies on Si(001) and Ge(001), r²SCAN+rVV10 was off by 0.29 eV on average (53% of their mean size), and too low in 4. On the same structures the error was 0.30 eV (53%) in HSE06-D3(BJ), 0.26 eV (47%) in rev-vdW-DF2, 0.28 eV (51%) in RPBE. Of 9 differences over 0.3 eV between those cases, r²SCAN+rVV10 had the right sign in 8, and was off by 0.39 eV (72%) on average. The references are all one laboratory's, from growth that may not have reached equilibrium, and no compound was checked. RPBE has no dispersion term, so can put a state that dispersion binds, as it does a large adsorbed molecule, far too high. The methods' agreement is therefore also counted without it. "], "members": [{"member": "Al", "r²SCAN+rVV10": 0.08, "HSE06-D3(BJ)": 0.08, "rev-vdW-DF2": 0.13, "RPBE": 0.13, "ωB97M-V": 0.07}, {"member": "Si", "note": "Its own record lists a doubt. Its deep reference's carrier lies at the surface, so the value depends on that depth.", "r²SCAN+rVV10": -0.53, "HSE06-D3(BJ)": -0.56, "rev-vdW-DF2": -0.32, "RPBE": -0.37}, {"member": "Zn", "note": "Its own record lists a doubt. The program warned of one of its states in HSE06-D3(BJ).", "r²SCAN+rVV10": -0.34, "HSE06-D3(BJ)": -0.57, "rev-vdW-DF2": -0.27, "RPBE": -0.39}], "agreement": {"margin": 0.03, "all methods but RPBE": {"on_each_member's_sign": {"agree": 3, "disagree": 0}, "on_each_pair's_order": {"agree": 2, "disagree": 0, "too_close_to_tell": 1}}, "all methods": {"on_each_member's_sign": {"agree": 3, "disagree": 0}, "on_each_pair's_order": {"agree": 2, "disagree": 0, "too_close_to_tell": 1}}, "HSE06-D3(BJ) against r²SCAN+rVV10": {"on_each_member's_sign": {"agree": 3, "disagree": 0}, "on_each_pair's_order": {"agree": 2, "disagree": 0, "too_close_to_tell": 1}, "mean_difference": -0.0867, "mean_absolute_difference_as_percent_of_the_mean_size": 27.4, "mean_absolute_difference_in_changes_between_members_as_percent_of_their_mean_size": 37.7}, "rev-vdW-DF2 against r²SCAN+rVV10": {"on_each_member's_sign": {"agree": 3, "disagree": 0}, "on_each_pair's_order": {"agree": 3, "disagree": 0}, "mean_difference": 0.11, "mean_absolute_difference_as_percent_of_the_mean_size": 34.7, "mean_absolute_difference_in_changes_between_members_as_percent_of_their_mean_size": 26.2}, "RPBE against r²SCAN+rVV10": {"on_each_member's_sign": {"agree": 3, "disagree": 0}, "on_each_pair's_order": {"agree": 2, "disagree": 0, "too_close_to_tell": 1}, "mean_difference": 0.0533, "mean_absolute_difference_as_percent_of_the_mean_size": 27.4, "mean_absolute_difference_in_changes_between_members_as_percent_of_their_mean_size": 34.4}}}]}